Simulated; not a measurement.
{"formula": "NpBr3", "space_group": "P6_3/m", "property": "electric field gradients and quadrupole couplings", "method": {"name": "r²SCAN+U (U = 1 eV on Np)", "program": "dft", "known_error": "In our tests on 74 crystals, none a known magnet or with a U, 83 quadrupole couplings lay typically 10% from the measured ones, but small ones can be far off, and in four salts with nearly degenerate d orbitals Fe's Mössbauer splittings were mostly 1.6 to 3 times too large."}, "notes": ["The gradients are for atoms at rest. Vzz is the tensor's principal value of largest size. A coupling is the size of eQVzz/h, for the isotope's tabulated quadrupole moment Q (Stone, IAEA, INDC(NDS)-0833, 2021).", "Spin–orbit coupling is left out, which can move the gradients at and beside Np. In our tests it moved some heavy elements' by next to nothing, and Bi's in Bi₂Se₃ by over half.", "The gradients are those of the magnetic state, whose order, uneven filling of the orbitals or slight distortion can give a site a gradient or an asymmetry that the structure's symmetry forbids. Where it makes a site's atoms differ, the largest is given. An NQR line leaves out the hyperfine field of that order, which would split it.", "The remaining notes are on the crystal's structure and ground state.", "The ground state's moments on neptunium are the spins alone, without the orbital moments that spin–orbit coupling brings. The real moments on neptunium, and their order, may be quite different, or they may vanish.", "With spin–orbit coupling a gap in r²SCAN+U is usually too narrow, so it needn't be nearer the real one than the gap without.", "r²SCAN+U can choose the wrong magnetic order, or give one to a crystal that really has none."], "caution": "The crystal's structure or ground state is in some doubt; see the notes after the results.", "values": {"sites": {"Np": {"Vzz_1e21_V_per_m2": null}, "Br": {"Vzz_1e21_V_per_m2": -10.4, "asymmetry": 0.51, "Vzz_axis": "at right angles to c", "isotope": "79Br", "quadrupole_coupling_size_MHz": 77.8, "highest_NQR_line_MHz": 40.6}}}, "structure": {"cell": {"a": 8.017, "c": 4.43}, "sites": [["Np", "2c", "1/3", "2/3", 0.25], ["Br", "6h", 0.3881, 0.0866, 0.25]], "relaxed_in": "r²SCAN+U (U = 1 eV on Np)", "starting_structure": "a measured one from the Crystallography Open Database"}, "ground_state": {"method": "r²SCAN+U", "program": "dft", "energy_above_hull_meV_per_atom": 0, "magnetic_order": "ferromagnetic"}, "notes_on_the_results": {"notes": ["In 10²¹ V/m², Vzz comes out as −10.3 (asymmetry 0.00) at Np. That isn't given as a value, since the f shell may be partly filled, and this calculation can't be relied on for which of its orbitals are filled.", "By Löwdin's projections, Br's p orbital along the axis of Vzz holds 1.84 electrons, and the two across it 1.75 each on average. These counts move charge from anions to cations, so they compare only between sites with like neighbours, and to about 0.03 electron. In our tests an imbalance of under 0.2 electron followed the gradient poorly.", "The remaining notes are on the crystal's structure and ground state.", "An order of the f orbitals shifts atoms by up to 0.02 Å, which is averaged out in the structure that is given.", "The electrons with a U may settle in several states, and this is the lowest that a search found in this cell."]}, "run_times": {"this_property": ["r²SCAN+U single point with electric field gradients (8 atoms, 324 k-points, spin-polarised): 2.2 min on 4 vCPUs (AMD EPYC).", "r²SCAN+U single point (8 atoms, 324 k-points, spin-polarised): 2.1 min on 4 vCPUs (AMD EPYC).", "Together these used 17 vCPU-minutes."]}}